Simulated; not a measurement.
{"title": "Diffusion of C through TiAl₃, as an interstitial", "series": ["C in intermetallic compounds, between the sites", "Light impurities in TiAl₃, between the sites"], "method": "Plane-wave PAW DFT in VASP 6.6.1, in a neutral periodic cell of the ideal crystal, of fixed size, with no spin–orbit coupling. The supercells have no spin, though PBEsol tested the guest's main structures for a moment. The learned potentials PET-MAD-S 1.6 and PET-OMat-S 1.0 proposed structures and shaped the optimiser's steps, and give none of the values. r²SCAN relaxed them with quicker settings: a coarse 2×2×2 k-mesh, a smearing of 0.2 eV, a cutoff of 400 eV, and softer PAW datasets, some with fewer semicore shells. Those also gave the guest's force constants, by central differences with the host held still. Its final energies are single points at 500 eV, with the recommended or harder datasets, on a 5×5×4 mesh in the coarse mesh's density (Harris's energy), extrapolated from a smearing of 0.1 eV to none. For those each structure was given any symmetry that it had within 0.1 Å, and stretched to those datasets' lattice, which was relaxed at 800 eV. r²SCAN+rVV10, PBEsol and RPBE gave single points at those structures on the coarse mesh, stretched to each one's own lattice (for r²SCAN+rVV10 only to first order, by the pressure), and take r²SCAN's correction for the mesh and its force constants. Each relaxed its own gases and elements.", "search": "Between them the potentials found 11 forms and tried 41 paths. r²SCAN's runs on those that could matter numbered 7 for single points, 1 for relaxations and 2 for searches for saddles. Each new saddle that converged was followed down to its ends. Twenty random cases were searched again, harder and from another seed but with the same potentials. They gave no path that was over 0.02 eV (1%) lower. The guest may push out a host atom that stays near, but the crystal has no other defect. In a real film, grain boundaries are often much faster than the lattice.", "definitions": "A migration barrier is the highest saddle of the lowest path found on which the guest can travel without end in those directions, over its lowest form. Directions are on the conventional cell's three axes. The diffusivity is a lone interstitial's, from harmonic transition-state theory for each hop found, summed over the crystal's network of them. It counts only the guest's own vibrations, and leaves out the host's, tunnelling, recrossing, expansion, melting and changes of phase. The theory fails where a barrier is under a few kT, and an error of 0.1 eV is 0.75 decades at 400 °C. The activation energy and D₀ are those of the tangent to ln D against 1/kT. The permeability is the interstitials' steady flux times a film's thickness, with 1 bar of each named gas on one side and no guest on the other. It assumes a dilute solution, surfaces in equilibrium with the gases, and that no compound of the guest forms, so under a reactive gas it's only a coefficient, to be scaled down to the guest's real activity. A relaxation volume is the defect's swelling of the crystal at a fixed shape: the rise in the cell's pressure times its volume, over the bulk modulus for an even scaling of the perfect crystal. A free crystal's can differ much where the crystal is anisotropic or its atoms shift under pressure, and a small one even in sign. The strain energy is roughly what the even swelling would release, and hasn't been taken off.", "known_errors": "The main method was set against measurements of B, C, N or O in compounds: 1 of its activation energies was off by 8% (0.17 eV too high). That had too few cases for a verdict. Any other quantity here is unchecked. In tests, a still finer mesh moved barriers by up to 0.04 eV (3%) in eight cases, harder datasets at 600 eV by up to 0.01 eV (1%) in six, and a self-consistent density by as much in five. The fine mesh's own correction can be 0.2 eV (about 10%), so the path that the coarse one chose may not be quite the lowest. The cell's size wasn't tested. Relaxation volumes come from the coarse mesh, and were up to 12% off for five interstitials, and probably about 20% for copper's vacancy, though one doubtful test gave 50%. A hop that seemed to lie well under the highest had only one single point, which can miss its top.", "host": {"name": "TiAl₃", "structure": "TiAl₃ type", "space_group": "I4/mmm (139)", "r²SCAN lattice constants, Å": [3.824, 3.824, 8.559], "r²SCAN bulk modulus, under a uniform stretch with no relaxation, GPa": 115, "supercell": "108 sites, about 11 Å or more from their images", "formation energy, eV per atom": {"r²SCAN": -0.44, "r²SCAN+rVV10": -0.44, "PBEsol": -0.4, "RPBE": -0.39}, "r²SCAN mean Bader charges, e": {"Ti": 0.91, "Al": -0.31}}, "traps": "In r²SCAN, the Al vacancy binds this guest by 0.54 eV. Such traps lower the effective diffusivity, but not the steady permeation by interstitials.", "values": {"migration barrier within the (0 0 1) plane, eV": {"static": {"r²SCAN": 2.2, "r²SCAN+rVV10": 2.21, "PBEsol": 2.11, "RPBE": 2.02}, "with zero-point energies": {"r²SCAN": 2.16, "r²SCAN+rVV10": 2.16, "PBEsol": 2.06, "RPBE": 1.98}}, "migration barrier in all three dimensions, eV": {"static": {"r²SCAN": 2.31, "r²SCAN+rVV10": 2.33, "PBEsol": 2.21, "RPBE": 2.05}, "with zero-point energies": {"r²SCAN": 2.28, "r²SCAN+rVV10": 2.3, "PBEsol": 2.18, "RPBE": 2.02}}, "agreement": "r²SCAN, r²SCAN+rVV10, PBEsol and RPBE put the lowest static barrier from 2.02 to 2.21 eV, a spread of 9% of r²SCAN's value.", "diffusivity in the fastest direction": {"direction, in r²SCAN at 400 °C": "All lie within 0.2 decades.", "log₁₀ D, with D in m²/s": {"100 °C": {"r²SCAN": -35.3, "r²SCAN+rVV10": -35.4, "PBEsol": -34.1, "RPBE": -32.6}, "400 °C": {"r²SCAN": -22.1, "r²SCAN+rVV10": -22.2, "PBEsol": -21.4, "RPBE": -20.4}, "800 °C": {"r²SCAN": -15.8, "r²SCAN+rVV10": -15.9, "PBEsol": -15.4, "RPBE": -14.7}}, "activation energy at 400 °C, eV": {"r²SCAN": 2.2, "r²SCAN+rVV10": 2.21, "PBEsol": 2.11, "RPBE": 2.04}, "log₁₀ D₀ at 400 °C, with D₀ in m²/s": {"r²SCAN": -5.6, "r²SCAN+rVV10": -5.6, "PBEsol": -5.6, "RPBE": -5.1}}, "diffusivity in the slowest direction": {"direction, in r²SCAN at 400 °C": "All lie within 0.2 decades.", "log₁₀ D, with D in m²/s": {"100 °C": {"r²SCAN": -36.0, "r²SCAN+rVV10": -36.3, "PBEsol": -34.8, "RPBE": -32.8}, "400 °C": {"r²SCAN": -22.2, "r²SCAN+rVV10": -22.3, "PBEsol": -21.5, "RPBE": -20.7}, "800 °C": {"r²SCAN": -15.9, "r²SCAN+rVV10": -16.0, "PBEsol": -15.5, "RPBE": -15.0}}, "activation energy at 400 °C, eV": {"r²SCAN": 2.29, "r²SCAN+rVV10": 2.31, "PBEsol": 2.2, "RPBE": 2.02}, "log₁₀ D₀ at 400 °C, with D₀ in m²/s": {"r²SCAN": -5.0, "r²SCAN+rVV10": -5.0, "PBEsol": -5.0, "RPBE": -5.5}}, "log₁₀ of the permeability in the fastest direction, in atoms m⁻¹ s⁻¹": {"under CH₄ and H₂": {"100 °C": {"r²SCAN": -19.2, "r²SCAN+rVV10": -17.9, "PBEsol": -18.3, "RPBE": -19.1}, "400 °C": {"r²SCAN": 1.8, "r²SCAN+rVV10": 2.6, "PBEsol": 2.4, "RPBE": 2.1}, "800 °C": {"r²SCAN": 12.0, "r²SCAN+rVV10": 12.4, "PBEsol": 12.3, "RPBE": 12.2}}}}, "the lowest form, in r²SCAN": {"form": "The guest lies 1.91 Å from the nearest site, which is one of Ti.", "guest's nearest atoms' distances, Å": {"Al": [1.99, 1.99, 2.17, 2.17], "Ti": [2.02, 2.02]}, "guest's Bader charge, e": -2.92, "guest's Bader volume, Å³": 16.6, "quanta of the guest's vibrations, meV": [53, 85, 87], "relaxation volume, Å³": 4.9, "strain energy of the fixed cell, eV": 0.01, "atoms around the guest (x y z from it, Å)": "Al 0.00 1.99 0.00; Al 0.00 -1.99 0.00; Ti 2.02 0.00 0.00; Ti -2.02 0.00 0.00; Al 0.00 0.00 -2.17; Al 0.00 0.00 2.17; Al 1.95 1.93 -2.16; Al -1.95 1.93 -2.16; Al 1.95 -1.93 -2.16; Al -1.95 -1.93 -2.16; Al -1.95 1.93 2.16; Al 1.95 1.93 2.16; Al -1.95 -1.93 2.16; Al 1.95 -1.93 2.16"}, "the highest saddle for travel within the (0 0 1) plane, in r²SCAN": {"on a hop in which": "the guest moves 2.95 Å", "form": "The guest lies 1.39 Å from the nearest site, which is one of Al.", "guest's nearest atoms' distances, Å": {"Al": [1.86, 1.92, 2.28, 2.28], "Ti": [2.19, 2.19]}, "guest's Bader charge, e": -2.78, "guest's Bader volume, Å³": 16.8, "quanta of the guest's vibrations across the path, meV": [33, 104], "relaxation volume, Å³": 6.8, "strain energy of the fixed cell, eV": 0.01, "atoms around the guest (x y z from it, Å)": "Al 0.00 1.23 1.39; Al 0.00 -1.25 -1.45; Ti 1.73 0.86 -1.02; Ti -1.73 0.86 -1.02; Al -1.76 -1.02 1.02; Al 1.76 -1.02 1.02; Al 0.00 2.90 -1.16; Al 0.00 -3.02 1.04; Ti 0.00 -1.01 3.23; Al 0.00 0.90 -3.28"}, "the highest saddle for travel in all three dimensions, in r²SCAN": {"on a hop in which": "the guest moves 2.78 Å", "form": "The guest lies 1.41 Å from the nearest site, which is one of Al.", "guest's nearest atoms' distances, Å": {"Ti": [1.86], "Al": [1.88, 2.11, 2.11]}, "guest's Bader charge, e": -2.55, "guest's Bader volume, Å³": 16.6, "quanta of the guest's vibrations across the path, meV": [49, 111], "relaxation volume, Å³": 9.7, "strain energy of the fixed cell, eV": 0.02, "atoms around the guest (x y z from it, Å)": "Ti 0.89 0.00 -1.64; Al -1.55 0.00 1.05; Al 0.66 1.87 0.71; Al 0.66 -1.87 0.71; Al -1.17 1.87 -1.49; Al -1.17 -1.87 -1.49; Al 2.65 0.00 0.71; Al 0.67 0.00 2.93; Ti -3.14 0.00 -1.41"}, "path": {"about": "These hops can be repeated without end, with any steps between forms that differ by under 0.35 Å, which are taken to have no barrier and aren't listed. Energies here are r²SCAN's with the quicker settings, which can be 0.1 eV or more off, over form A, which is the lowest. A form with no energy wasn't fully relaxed in DFT, and its shape may be a learned potential's.", "forms": {"A": {"energy, eV": 0.0, "form": "The guest lies 1.91 Å from the nearest site, which is one of Ti.", "guest's nearest atoms' distances, Å": {"Al": [1.99, 1.99, 2.17, 2.17], "Ti": [2.02, 2.02]}}, "B": {"energy, eV": null, "form": "The guest lies 1.91 Å from the nearest site, which is one of Al.", "guest's nearest atoms' distances, Å": {"Ti": [1.99], "Al": [2.02, 2.02, 2.02, 2.02, 2.17]}}}, "hops": [{"from": "A", "to": "B", "in which": "the guest moves 2.95 Å", "top, eV": 2.2}, {"from": "B", "to": "A", "in which": "the guest moves 2.95 Å", "top, eV": 2.2}]}, "run_times": ["a perfect crystal, relaxed in r²SCAN in VASP, 5 runs (1 to 4 atoms): 50 to 917 s each on 32 vCPUs (AMD EPYC, Intel Xeon).", "a perfect crystal, relaxed in PBEsol in VASP, 4 runs (1 to 4 atoms): 27 to 326 s each on 32 vCPUs (AMD EPYC).", "a perfect crystal, relaxed in RPBE in VASP, 4 runs (1 to 4 atoms): 27 to 406 s each on 32 vCPUs (AMD EPYC, Intel Xeon).", "a perfect crystal, relaxed in r²SCAN+rVV10 in VASP, 4 runs (1 to 4 atoms): 52 to 873 s each on 32 vCPUs (AMD EPYC).", "a reference gas, relaxed in r²SCAN in VASP, with its vibrations, 2 runs (2 to 5 atoms): 197 to 443 s each on 16 vCPUs (AMD EPYC).", "a reference gas, relaxed in PBEsol in VASP, with its vibrations, 2 runs (2 to 5 atoms): 195 to 223 s each on 16 vCPUs (AMD EPYC).", "a reference gas, relaxed in RPBE in VASP, with its vibrations, 2 runs (2 to 5 atoms): 90 to 269 s each on 16 vCPUs (AMD EPYC, Intel Xeon).", "a reference gas, relaxed in r²SCAN+rVV10 in VASP, with its vibrations, 2 runs (2 to 5 atoms): 550 to 2,214 s each on 16 vCPUs (AMD EPYC).", "single points in r²SCAN and r²SCAN+rVV10 in VASP, with Bader charges by critic2, and r²SCAN's levels on the fine mesh, 4 runs (108 to 109 atoms): 2,995 to 7,289 s each on 32 vCPUs (AMD EPYC).", "a PBEsol single point in VASP, on the coarse mesh, 4 runs (108 to 109 atoms): 392 to 528 s each on 16 vCPUs (AMD EPYC, Intel Xeon).", "a RPBE single point in VASP, on the coarse mesh, 4 runs (108 to 109 atoms): 520 to 962 s each on 16 vCPUs (AMD EPYC, Intel Xeon).", "a search for forms and paths with the learned potential PET-MAD-S 1.6, which only proposes structures (109 atoms): 699 s on 8 vCPUs (AMD EPYC).", "a search for forms and paths with the learned potential PET-OMat-S 1.0, which only proposes structures (109 atoms): 462 s on 8 vCPUs (AMD EPYC).", "the choice of the next runs, with any further paths from the learned potential PET-MAD-S 1.6, 4 runs: 2 s each on 4 vCPUs (AMD EPYC, Intel Xeon).", "a r²SCAN single point in VASP, to screen a proposed structure, 7 runs (109 atoms): 523 to 958 s each on 16 vCPUs (AMD EPYC, Intel Xeon).", "a r²SCAN relaxation in VASP, with the guest's force constants (109 atoms): 1,370 s on 32 vCPUs (AMD EPYC).", "a r²SCAN search for a saddle in VASP, with the guest's force constants and a descent to its ends, 2 runs (109 atoms): 5,051 to 7,068 s each on 32 vCPUs (AMD EPYC, Intel Xeon).", "PBEsol single points in VASP, with and without spin, 2 runs (109 atoms): 966 to 1,260 s each on 16 vCPUs (AMD EPYC)."]}